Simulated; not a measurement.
{"formula": "BaY2Cl8", "space_group": "C2/c", "property": "electric field gradients and quadrupole couplings", "method": {"name": "r²SCAN+rVV10", "program": "dft", "known_error": "In our tests on 74 crystals, 83 quadrupole couplings of various elements lay typically 10% from the measured ones, and within 25% four times in five, though small ones can be far off."}, "notes": ["The gradients are for atoms at rest. Vzz is the tensor's principal value of largest size. A coupling is the size of eQVzz/h, for the isotope's tabulated quadrupole moment Q (Stone, IAEA, INDC(NDS)-0833, 2021). A site's number counts its element's sites in the structure's order.", "The remaining notes are on the crystal's structure and ground state.", "The gap of a halide in r²SCAN+rVV10 is typically 25 to 35% too narrow, by our tests."], "caution": "Some of these results are doubtful; see the notes after them.", "values": {"sites": {"Ba": {"Vzz_1e21_V_per_m2": -6.81, "asymmetry": 0.76, "isotope": "137Ba", "quadrupole_coupling_size_MHz": 38.9, "highest_NQR_line_MHz": 21.2}, "Y": {"Vzz_1e21_V_per_m2": -5.73, "asymmetry": 0.76}, "Cl1": {"Vzz_1e21_V_per_m2": -3.77, "asymmetry": 0.51, "Vzz_axis": "at 87° to its shortest bond (to Y)", "isotope": "35Cl", "quadrupole_coupling_size_MHz": 7.45, "highest_NQR_line_MHz": 3.88}, "Cl2": {"Vzz_1e21_V_per_m2": 2.66, "asymmetry": 0.66, "Vzz_axis": "at 19° to its shortest bond (to Y)", "isotope": "35Cl", "quadrupole_coupling_size_MHz": 5.25, "highest_NQR_line_MHz": 2.81}, "Cl3": {"Vzz_1e21_V_per_m2": -4.01, "asymmetry": 0.98, "isotope": "35Cl", "quadrupole_coupling_size_MHz": 7.92, "highest_NQR_line_MHz": 4.55}, "Cl4": {"Vzz_1e21_V_per_m2": -4.13, "asymmetry": 0.99, "isotope": "35Cl", "quadrupole_coupling_size_MHz": 8.17, "highest_NQR_line_MHz": 4.71}}}, "structure": {"cell": {"a": 15.446, "b": 8.102, "c": 10.991, "beta": 121.37}, "sites": [["Ba", "4e", 0, 0.0619, 0.25], ["Y", "8f", 0.2771, 0.2188, 0.8291], ["Cl", "8f", 0.1346, 0.0356, 0.5926], ["Cl", "8f", 0.0578, 0.3673, 0.1487], ["Cl", "8f", 0.1254, 0.2738, 0.8756], ["Cl", "8f", 0.2321, 0.4007, 0.5964]], "relaxed_in": "r²SCAN+rVV10", "starting_structure": "a calculated one from the Alexandria database"}, "ground_state": {"method": "r²SCAN+rVV10", "program": "dft", "energy_above_hull_meV_per_atom": 32, "magnetic_order": "none"}, "notes_on_the_results": {"notes": ["By Löwdin's projections, Cl1's p orbital along the axis of Vzz holds 1.85 electrons, and the two across it 1.81 each on average; Cl3's p orbital along the axis of Vzz holds 1.86 electrons, and the two across it 1.80 each on average; Cl4's p orbital along the axis of Vzz holds 1.86 electrons, and the two across it 1.80 each on average. These counts move charge from anions to cations, so they compare only between sites with like neighbours, and to about 0.03 electron. In our tests an imbalance of under 0.2 electron followed the gradient poorly.", "Where the asymmetry is near 1, Vzz's sign and axis say little.", "The remaining notes are on the crystal's structure and ground state.", "The crystal's relaxation moved far from the starting structure."]}, "run_times": {"this_property": ["r²SCAN+rVV10 single point with electric field gradients (22 atoms, 72 k-points): 21 s on 16 vCPUs (Intel Xeon).", "r²SCAN+rVV10 single point (22 atoms, 72 k-points): 25 s on 16 vCPUs (Intel Xeon).", "Together these used 12 vCPU-minutes."]}}